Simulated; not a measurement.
{"formula": "Y4RuRh2", "space_group": "I4/mmm", "property": "Mössbauer parameters", "of": {"nucleus": "99Ru"}, "method": {"name": "r²SCAN", "program": "dft", "known_error": "In our tests its isomer shifts missed 11 measured ones by 0.06 mm/s on average, of a range of 1.9."}, "notes": ["The parameters are for atoms at rest. Velocities are for the γ ray of 89.4 keV. The coupling is eQVzz, for the excited level's tabulated quadrupole moment Q of +231 mb (Stone, IAEA, INDC(NDS)-0833, 2021).", "The isomer shift is against Ru metal, from the density at the nucleus by a straight line that is fitted to the measured shifts of 11 sites. Four of those are complex ions, which we calculated in salts of our own choice. We haven't compared this nucleus's calculated couplings with measured ones."], "values": {"sites": {"Ru": {"isomer_shift_mm_per_s": -0.03, "quadrupole_coupling_mm_per_s": 0.38, "Vzz_1e21_V_per_m2": 4.92, "asymmetry": 0, "Vzz_axis": "along c"}}}, "structure": {"cell": {"a": 6.786, "c": 6.85}, "sites": [["Y", "8f", 0.25, 0.25, 0.25], ["Ru", "2a", 0, 0, 0], ["Rh", "4c", 0, 0.5, 0]], "relaxed_in": "r²SCAN", "starting_structure": "a calculated one from the Alexandria database"}, "ground_state": {"method": "r²SCAN", "program": "dft", "energy_above_hull_meV_per_atom": 70, "magnetic_order": "none"}, "notes_on_the_results": {"notes": ["By Löwdin's projections, Ru's d orbitals hold 7.61 electrons, and dxy + dx²−y² − (dxz + dyz)/2 − dz² is −0.10, with z along the axis of Vzz. These counts move charge from anions to cations, so they compare only between sites with like neighbours, and to about 0.03 electron. A positive imbalance makes Vzz more positive, but uneven p orbitals, which aren't counted, often outweigh it."]}, "run_times": {"this_property": ["r²SCAN single point with electric field gradients (7 atoms, 14×14×14 k-mesh): 12 s on 16 vCPUs (AMD EPYC).", "r²SCAN single point with electric field gradients (7 atoms, 11×11×11 k-mesh): 21 s on 4 vCPUs (AMD EPYC).", "r²SCAN single point (7 atoms, 576 k-points): 18 s on 4 vCPUs (Intel Xeon).", "Together these used 5.8 vCPU-minutes."]}}